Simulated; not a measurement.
{"material": "amorphous SiO₂/largely crystalline HfO₂ with an oxide layer of 75% Ba and 25% Ca", "family": "dipole layers between amorphous silica and largely crystalline hafnia", "design": {"dopant": "Ca", "codopant": "Ba", "share": 75}, "added_cations_1e14_per_cm2": {"Ba": 5.44, "Ca": 1.81}, "method": "Learned potentials made this structure. NEP89 quenched the two films, and PET-MAD relaxed them, and then, with every mass set to 25 u, melted the middle of the stack at 5000 K, held it at 3200 K for 4.5 ps, cooled it to 1400 K in 9 ps and then to 100 K, and relaxed it. r²SCAN at 500 eV (PAW, Γ point, dipole correction) then relaxed it for up to 12 steps, towards 0.12 eV/Å. Atoms tagged 0 stayed where the potentials put them, and those tagged 2 moved as one body. The undoped stacks' and crystalline oxides' values were calculated beforehand in the DFT code, with the same PAW files. A threshold shift is the vacuum step of a blank, which is the same stack with a layer of HfO₂, less this stack's.", "check_against_measurements": "This method missed its check: for six elements, differences between mean shifts were 0.32 V off, where 0.25 was allowed and predicting no change gives 0.44. That supports a large change's direction, and not its size. The other quantities are unchecked. No measured shift was compared for Ba. No measured shift was compared for Ca.", "limits": "There is no silicon channel, gate metal or fixed charge, and the layer was put at the interface by hand. The potentials have no explicit long-range electrostatics. PET-MAD's energies favour large dipoles more than r²SCAN's do, so it probably exaggerates differences between layers. The slab's free faces can set its gap. The melt's height is fixed by an assumed volume for each oxide, which the added thickness mostly repeats.", "note": "This is one small glass. Its step scatters from glass to glass by 0.6 to 1.2 V, depending on the layer, so only the mean of many is a prediction. A state's shares are as the DFT code divides it among the atoms, and another division would give other shares.", "zero_of_the_shifts": "The blank only adds HfO₂ to HfO₂, which should shift nothing, yet its vacuum step lies 0.26 ± 0.05 V from that of the stack with no layer, for an unknown cause. So the zero of these shifts is unsure by about that much, and those from the blank were mostly more negative than the measured ones.", "threshold_shift_of_all_cells_V": {"mean": -1.33, "standard_error": 0.085, "cells": 128, "mean_from_the_stack_with_no_layer": -1.065}, "r2SCAN": {"vacuum_step_hafnia_less_silica_eV": -0.347, "slab_gap_eV": 4.149, "highest_filled_state_shares": {"O": 0.94, "Si": 0.02, "Hf": 0.01, "Ba": 0.02, "Ca": 0.0}, "lowest_empty_state_shares": {"O": 0.48, "Si": 0.0, "Hf": 0.52, "Ba": 0.0, "Ca": 0.0}, "threshold_shift_V": -0.603, "largest_force_left_eV_per_angstrom": 0.073, "dopants": {"Ba": {"effective_coordination_number": 5.16, "oxygen_bond_angstrom": 2.698, "share_of_its_oxygens_on_Si": 0.71, "share_of_its_oxygens_on_Hf": 0.43}, "Ca": {"effective_coordination_number": 5.19, "oxygen_bond_angstrom": 2.394, "share_of_its_oxygens_on_Si": 0.22, "share_of_its_oxygens_on_Hf": 0.89}}, "Si_O_Si_bridges": 41, "oxygens_on_one_Si": 14, "O_O_bonds": 0}, "structure_from_the_learned_potentials": {"cell_angstrom": [10.5, 10.5, 29.0], "elements": "O O O O Si O O Si O O O Si O O Si O O Si O O O O O O O O O O Si O Si O Si O O Si O Si O O O O Si O Si O O Si O O Si Si Si O O Si O O O O O Si Si O Si Si O Si Si Si O O O O O O O O O O Hf Hf Hf Hf Hf O Hf O O Hf Hf O O O O O O O O Hf O O O Hf Hf O Hf O O Hf Hf O Hf O O Hf O O O O O O Hf O O Hf Hf Hf O O Hf Hf Hf O Hf O O O O O O O O O Ba O Ba Ba O O O Ba O Ba O O Ba Ca O Ca", "tags": "0100001010110000100011001011011001110111011010101010100011111110001101102121212122212111221212222211221212211112222121111221121121112222111112211111111111111111", "positions_angstrom": [[1.927, 1.31, 7.449], [6.964, 6.765, 11.515], [3.949, 4.829, 5.678], [0.362, 1.265, 5.328], [1.901, 1.433, 5.816], [4.692, 8.739, 5.194], [4.42, 5.659, 15.291], [2.369, 4.428, 5.808], [9.241, 2.186, 11.665], [0.579, 6.617, 7.252], [0.383, 6.662, 11.797], [4.518, 4.027, 15.471], [9.398, 4.539, 7.029], [5.057, 4.369, 7.878], [8.849, 8.543, 5.874], [2.846, 0.21, 5.302], [1.077, 9.762, 11.753], [0.757, 1.27, 8.565], [10.086, 7.746, 5.152], [2.122, 8.178, 5.673], [1.003, 10.332, 9.249], [8.829, 4.995, 11.259], [7.41, 8.107, 5.241], [7.438, 3.297, 8.254], [5.024, 2.466, 9.577], [5.612, 6.641, 6.487], [4.796, 7.808, 9.135], [2.524, 8.35, 10.206], [5.364, 5.053, 6.448], [0.68, 4.091, 11.633], [8.087, 0.446, 15.995], [6.166, 9.104, 7.312], [8.04, 3.655, 6.777], [1.306, 1.792, 12.322], [0.172, 5.218, 9.368], [8.74, 7.92, 9.039], [9.86, 1.13, 7.761], [2.203, 0.426, 12.29], [4.17, 0.54, 18.129], [0.579, 2.34, 9.736], [2.357, 2.89, 5.254], [7.508, 8.705, 9.817], [7.587, 5.689, 10.506], [6.804, 4.389, 5.967], [0.249, 2.546, 11.361], [1.598, 4.3, 7.263], [5.155, 8.634, 11.451], [5.981, 8.136, 6.004], [6.922, 9.942, 15.664], [1.528, 5.65, 5.053], [4.843, 1.096, 10.527], [9.491, 1.085, 6.174], [5.956, 3.639, 8.989], [8.904, 10.156, 5.722], [3.611, 9.394, 7.5], [0.962, 7.053, 5.734], [5.993, 3.716, 16.141], [10.138, 8.328, 9.809], [8.214, 6.377, 9.171], [2.65, 0.098, 13.759], [6.459, 4.552, 10.24], [6.786, 8.392, 11.382], [4.021, 7.694, 10.581], [8.875, 8.168, 7.448], [4.966, 9.235, 8.391], [0.256, 5.11, 7.767], [3.839, 6.294, 11.239], [10.423, 5.392, 10.991], [3.306, 9.262, 5.9], [1.08, 9.066, 10.254], [5.227, 10.495, 9.354], [8.444, 2.309, 5.954], [2.597, 6.557, 23.885], [1.334, 2.702, 18.552], [2.593, 1.308, 23.888], [8.292, 5.153, 15.366], [6.095, 8.998, 23.944], [6.502, 2.404, 19.662], [4.342, 1.348, 21.933], [8.114, 1.774, 14.971], [9.596, 5.186, 22.413], [4.345, 2.601, 23.518], [0.846, 7.85, 23.515], [7.849, 4.067, 19.82], [7.844, 7.85, 23.515], [9.562, 10.22, 16.118], [0.618, 6.427, 19.713], [0.81, 0.062, 18.197], [7.844, 1.35, 21.933], [0.845, 2.6, 23.516], [0.65, 1.363, 19.778], [2.596, 8.998, 23.947], [4.445, 3.254, 14.06], [0.847, 4.072, 22.127], [0.841, 1.349, 21.932], [2.596, 3.749, 23.945], [9.594, 6.554, 23.886], [7.842, 6.6, 21.931], [4.092, 5.728, 17.978], [2.754, 9.546, 18.49], [6.093, 6.557, 23.885], [9.595, 3.746, 23.939], [2.558, 0.423, 20.258], [2.598, 10.436, 22.418], [9.929, 8.948, 17.885], [6.095, 1.308, 23.888], [6.095, 5.186, 22.414], [9.383, 7.686, 19.581], [7.871, 4.627, 17.972], [7.57, 8.352, 19.998], [2.678, 4.148, 18.32], [7.845, 9.323, 22.128], [6.095, 10.437, 22.418], [9.596, 8.994, 23.939], [6.096, 3.748, 23.942], [4.613, 1.466, 19.79], [4.343, 6.598, 21.928], [9.577, 0.015, 20.322], [6.14, 5.125, 20.368], [1.004, 5.482, 17.914], [1.032, 6.093, 14.989], [4.345, 4.071, 22.128], [4.345, 7.848, 23.515], [2.999, 9.045, 16.613], [6.307, 10.292, 20.305], [7.846, 2.601, 23.516], [7.898, 0.942, 19.439], [8.057, 3.355, 16.353], [4.345, 9.321, 22.129], [9.606, 7.45, 16.662], [10.174, 5.544, 16.231], [4.54, 6.481, 19.744], [9.597, 10.436, 22.416], [0.849, 9.322, 22.129], [2.596, 5.186, 22.415], [7.845, 4.073, 22.126], [3.772, 8.245, 19.544], [6.317, 7.298, 19.001], [3.855, 3.184, 19.53], [1.189, 8.062, 18.657], [9.579, 5.157, 20.32], [9.595, 1.304, 23.888], [0.844, 6.597, 21.931], [8.05, 9.549, 18.475], [8.088, 0.725, 10.079], [7.902, 1.416, 17.398], [4.629, 0.28, 15.458], [1.097, 1.55, 15.927], [2.5, 5.523, 20.179], [3.369, 0.757, 11.134], [7.758, 9.182, 12.337], [6.983, 3.135, 12.995], [6.025, 1.233, 11.578], [9.765, 8.256, 13.657], [9.23, 2.475, 19.684], [3.256, 3.519, 16.451], [2.694, 5.157, 13.029], [6.34, 6.02, 16.821], [10.062, 3.496, 16.336], [2.752, 6.865, 16.38]]}, "structure_after_r2SCAN": {"cell_angstrom": [10.5, 10.5, 29.0], "elements": "O O O O Si O O Si O O O Si O O Si O O Si O O O O O O O O O O Si O Si O Si O O Si O Si O O O O Si O Si O O Si O O Si Si Si O O Si O O O O O Si Si O Si Si O Si Si Si O O O O O O O O O O Hf Hf Hf Hf Hf O Hf O O Hf Hf O O O O O O O O Hf O O O Hf Hf O Hf O O Hf Hf O Hf O O Hf O O O O O O Hf O O Hf Hf Hf O O Hf Hf Hf O Hf O O O O O O O O O Ba O Ba Ba O O O Ba O Ba O O Ba Ca O Ca", "tags": "0100001010110000100011001011011001110111011010101010100011111110001101102121212122212111221212222211221212211112222121111221121121112222111112211111111111111111", "positions_angstrom": [[1.927, 1.31, 7.449], [7.044, 6.71, 11.537], [3.949, 4.829, 5.678], [0.362, 1.265, 5.328], [1.901, 1.433, 5.816], [4.692, 8.739, 5.194], [5.123, 5.322, 14.887], [2.369, 4.428, 5.808], [9.458, 2.017, 11.674], [0.579, 6.617, 7.252], [0.2, 6.692, 11.728], [5.162, 3.714, 15.196], [9.398, 4.539, 7.029], [5.057, 4.369, 7.878], [8.849, 8.543, 5.874], [2.846, 0.21, 5.302], [1.151, 9.802, 11.711], [0.757, 1.27, 8.565], [10.086, 7.746, 5.152], [2.122, 8.178, 5.673], [1.0, 10.321, 9.223], [8.837, 4.838, 11.186], [7.41, 8.107, 5.241], [7.438, 3.297, 8.254], [5.025, 2.464, 9.542], [5.612, 6.641, 6.487], [4.771, 7.792, 9.084], [2.473, 8.276, 10.158], [5.364, 5.053, 6.448], [0.731, 4.085, 11.649], [8.839, 0.2, 15.726], [6.166, 9.104, 7.312], [8.04, 3.655, 6.777], [1.566, 1.826, 12.284], [0.194, 5.181, 9.364], [8.72, 7.894, 9.036], [9.86, 1.13, 7.761], [2.36, 0.383, 12.198], [5.006, 0.268, 17.714], [0.702, 2.353, 9.728], [2.357, 2.89, 5.254], [7.449, 8.619, 9.806], [7.62, 5.635, 10.496], [6.804, 4.389, 5.967], [0.417, 2.514, 11.362], [1.598, 4.3, 7.263], [5.076, 8.468, 11.431], [5.981, 8.136, 6.004], [7.807, 9.56, 15.323], [1.528, 5.65, 5.053], [4.94, 1.095, 10.474], [9.491, 1.085, 6.174], [5.963, 3.636, 8.98], [8.904, 10.156, 5.722], [3.611, 9.394, 7.5], [0.962, 7.053, 5.734], [6.692, 3.431, 15.749], [10.08, 8.4, 9.807], [8.248, 6.338, 9.168], [2.968, 0.008, 13.591], [6.443, 4.553, 10.23], [6.716, 8.31, 11.349], [3.956, 7.579, 10.494], [8.875, 8.168, 7.448], [4.966, 9.235, 8.391], [0.256, 5.11, 7.767], [3.801, 6.127, 11.017], [10.426, 5.347, 10.988], [3.306, 9.262, 5.9], [1.068, 9.061, 10.239], [5.329, 10.473, 9.334], [8.444, 2.309, 5.954], [3.462, 6.258, 23.53], [2.129, 2.44, 18.279], [3.458, 1.009, 23.533], [8.989, 4.928, 15.07], [6.96, 8.698, 23.589], [7.336, 2.101, 19.361], [5.207, 1.048, 21.579], [8.735, 1.491, 14.676], [10.46, 4.887, 22.059], [5.21, 2.302, 23.163], [1.711, 7.55, 23.161], [8.691, 3.761, 19.497], [8.709, 7.551, 23.161], [10.343, 10.032, 15.822], [1.436, 6.18, 19.37], [1.708, -0.229, 17.818], [8.709, 1.051, 21.578], [1.71, 2.3, 23.162], [1.526, 1.022, 19.442], [3.46, 8.699, 23.593], [4.952, 2.833, 13.858], [1.712, 3.772, 21.773], [1.706, 1.05, 21.577], [3.46, 3.45, 23.591], [10.459, 6.255, 23.531], [8.707, 6.301, 21.576], [4.916, 5.449, 17.655], [3.655, 9.244, 18.058], [6.958, 6.258, 23.531], [10.46, 3.446, 23.584], [3.431, 0.102, 19.89], [3.462, 10.137, 22.064], [10.794, 8.694, 17.527], [6.96, 1.009, 23.533], [6.96, 4.887, 22.06], [10.244, 7.412, 19.195], [8.592, 4.32, 17.651], [8.42, 8.077, 19.637], [3.464, 3.89, 18.109], [8.71, 9.024, 21.773], [6.96, 10.138, 22.063], [10.46, 8.695, 23.584], [6.96, 3.449, 23.588], [5.446, 1.147, 19.414], [5.208, 6.299, 21.574], [10.452, -0.306, 19.96], [6.994, 4.851, 20.017], [1.756, 5.194, 17.597], [1.839, 5.593, 14.698], [5.21, 3.772, 21.774], [5.21, 7.549, 23.161], [3.948, 8.663, 16.208], [7.168, 9.965, 19.957], [8.71, 2.302, 23.162], [8.741, 0.655, 19.128], [8.772, 3.088, 16.029], [5.21, 9.022, 21.774], [10.455, 7.229, 16.252], [10.927, 5.254, 15.916], [5.394, 6.219, 19.411], [10.462, 10.137, 22.061], [1.714, 9.023, 21.774], [3.46, 4.887, 22.061], [8.709, 3.774, 21.772], [4.631, 7.98, 19.188], [7.159, 7.031, 18.648], [4.696, 2.868, 19.203], [2.057, 7.769, 18.245], [10.424, 4.876, 19.963], [10.46, 1.005, 23.534], [1.709, 6.298, 21.576], [8.908, 9.278, 18.125], [8.195, 0.576, 10.16], [8.632, 1.154, 17.099], [5.415, -0.246, 14.734], [1.935, 1.375, 15.692], [3.345, 5.25, 19.836], [3.456, 0.712, 10.998], [7.546, 9.211, 12.334], [7.397, 3.089, 12.921], [6.128, 1.233, 11.512], [9.659, 8.17, 13.715], [10.072, 2.168, 19.343], [3.948, 3.305, 16.228], [3.17, 4.567, 12.763], [7.047, 5.702, 16.536], [10.752, 3.222, 16.003], [3.499, 6.503, 16.046]]}, "run_times": ["melt and quench of 2 cells with the learned potential PET-MAD, 64 runs (160 atoms): 2,040 to 4,809 s each on 4 vCPUs (AMD EPYC, Intel Xeon).", "r²SCAN relaxation, 128 runs (160 atoms): 93 to 1,182 s each on 16 vCPUs (AMD EPYC, Intel Xeon).", "HSE06 single point, 4 runs (160 atoms): 399 to 710 s each on 16 vCPUs (AMD EPYC, Intel Xeon)."]}